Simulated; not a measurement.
{"formula": "Hg2CdTe3", "space_group": "Cc", "property": "refractive index and optical absorption", "method": {"name": "r²SCAN+rVV10 by independent particles, moved to HSE06's gap, without excitons, local fields, phonons or spin–orbit coupling", "program": "dft"}, "caution": "Some of these results are doubtful; see the notes after them.", "values": {"refractive_index_at_589_nm": null, "onset_of_direct_absorption_at_1_per_μm_eV": null}, "structure": {"cell": {"a": 7.987, "b": 13.836, "c": 7.992, "beta": 109.48}, "sites": [["Hg", "4a", 0, 0.0832, 0], ["Hg", "4a", 0.0005, 0.25, 0.5005], ["Cd", "4a", -0.0003, 0.4166, 0.9997], ["Te", "4a", 0.3745, 0.4165, 0.1249], ["Te", "4a", 0.3755, 0.0829, 0.1256], ["Te", "4a", 0.3757, 0.2498, 0.6253]], "relaxed_in": "r²SCAN+rVV10", "starting_structure": "a calculated one from the Alexandria database"}, "ground_state": {"method": "r²SCAN+rVV10", "program": "dft", "energy_above_hull_meV_per_atom": 4, "magnetic_order": "none"}, "notes_on_the_results": {"notes": ["The unshifted direct gap is under 0.15 eV. The dipoles grow as one over that gap, and a shift doesn't shrink them, so the absorption near the edge can be far too high. So none of the figures in these notes is given as a value.", "Optical spectrum by independent particles, in the DFT code with r²SCAN+rVV10, without excitons, local fields, phonons or spin–orbit coupling. Every transition is moved up by 0.42 eV, which makes the least direct gap 0.48 eV, as in HSE06. That is also its band gap.", "The transition across r²SCAN+rVV10's least direct gap, at Γ, is allowed: its Kane energy 2|p|²/m is 11.40 eV, as a mean over polarisations. That is summed over the 3 transitions within about 0.03 eV of the lowest.", "Averaged over polarisations, absorption reaches 1 per μm (10⁴ cm⁻¹) at 0.50 eV, which is 0.03 eV above the band gap of 0.48 eV, and 10 per μm at 1.88 eV. At 589 nm (2.10 eV) it is 14 per μm.", "Up to 7 eV, the mean ε₂ has peaks of 12 at 2.7 eV, 11 at 4.9 eV and 9.5 at 6.5 eV.", "With the ions held, the mean permittivity is 11.05 in the static limit, for a long-wave index of 3.32 and a birefringence of 0.012. At 589 nm the mean refractive index is 3.58 (3.56 at 4° from a, 3.56 along b and 3.61 nearly perpendicular to the ab plane), with a birefringence of 0.054. That photon's energy lies above the direct gap, so the index there is the real part of a complex one, and can change fast with the wavelength. The mean index rises by 0.4392 from 656 to 486 nm, for an Abbe number of 5.9, which doesn't count, since the crystal absorbs at or near those wavelengths.", "Sunlight (AM1.5G) offers 66.8 mA/cm² above the band gap of 0.48 eV, of which a film 500 nm thick on a mirror, with no reflection at its front, absorbs 65.0. With only the radiative loss of a perfect absorber with that gap, the film's efficiency would be 13.2%.", "The shift exceeds the gap that it corrects, so the strength of the absorption near the edge is uncertain.", "The remaining notes are on the crystal's structure and ground state.", "In r²SCAN+rVV10, a gap as narrow as this crystal's is often half the real one, or less."], "on_the_method": {"known_error": "Our tests don't cover a spectrum that fails its checks."}}, "run_times": {"this_property": ["HSE06 single point (12 atoms, 36 k-points): 26 s on 32 vCPUs (AMD EPYC).", "HSE06 single point with band energies (12 atoms, 36 k-points, bands at 5 k-points): 62 s on 32 vCPUs (Intel Xeon).", "r²SCAN+rVV10 single point with independent-particle optics, 2 runs (12 atoms, 160 k-points): 49 s (1 k-point for the optics, 17 empty bands) and 55 min (72 empty bands) on 16 vCPUs (AMD EPYC).", "Together these used 16 vCPU-hours."]}}